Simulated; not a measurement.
{"formula": "CaAuSi", "space_group": "Imm2", "property": "surface energy and work function", "of": {"face": "(1 0 1)", "terminations": ["half a plane of Ca, with Ca at 0.29 Å and 2 Si at 1.42 Å beneath it as cut", "half a plane of Ca, with 2 Au at 1.15 Å beneath it as cut"]}, "method": {"name": "r²SCAN on a slab", "program": "dft", "known_error": "In our r²SCAN tests, work functions were 0.2 eV too low on average and up to 0.7 (37 faces of 16 crystals), and five elements' mean surface energies within 21% of measurement; compounds' are untested."}, "notes": ["The surface stress is rough: in our test on one face of a metal, it went from 0.8 to 1.9 N/m with the mesh and the thickness.", "The cut leaves half of one plane on each side, and a face that ends in a whole plane can have very different values.", "The cut breaks 22.4 Ca–Au (3.01 to 3.26 Å), 16.0 Ca–Si (3.01 to 3.33 Å), 6.4 Au–Si (2.58 Å) and 3.2 Ca–Ca (3.59 Å) bonds per nm², for the two new faces together.", "The slab's two sides differ, so its energy and stress are their means, and any pair of numbers is in the order of the terminations.", "The slab is bare and stoichiometric. A learned potential (PET-OMat) chose its cut and starting positions, from which r²SCAN relaxed it, with its middle held. A reconstruction may have been missed, and no other thickness was tried.", "The values leave out spin–orbit coupling."], "values": {"mean_surface_energy_J_per_m2": 1.19, "work_function_eV": [2.32, 2.89], "mean_tensile_surface_stress_averaged_over_directions_N_per_m": 0.1, "outer_atoms_move_out_from_slab_middle_A": [{"Ca": -0.2}, {"Ca": -0.27}]}, "structure": {"cell": {"a": 4.445, "b": 7.085, "c": 7.632}, "sites": [["Ca", "2a", 0, 0, 0], ["Ca", "2b", 0, 0.5, 0.0755], ["Au", "4d", 0, 0.2221, 0.3745], ["Si", "4d", 0, 0.3207, 0.7071]], "relaxed_in": "r²SCAN", "starting_structure": "a calculated one from the Open Quantum Materials Database", "slab": {"atoms": 48, "thickness_A": 15.4, "surface_cell": {"a": 5.66, "b": 11.32, "gamma": 77.5}}}, "ground_state": {"method": "r²SCAN", "program": "dft", "energy_above_hull_meV_per_atom": 0, "magnetic_order": "none"}, "notes_on_the_results": {"notes": ["Another cut of this face gives 1.2 J/m², as the mean of its two sides."]}, "run_times": {"this_property": ["The learned potential PET-OMat, first guess at the structure, which DFT may not use (6 atoms): 11 s on 4 vCPUs (Intel Xeon).", "The learned potential PET-OMat, screening and relaxations of candidate slabs, 3 runs (at most 112 atoms): from 39 s (1 face) to 1.8 min (12 faces) on 16 vCPUs, summing to 3.1 min.", "r²SCAN relaxation in a fixed cell, 5 runs (cell with vacuum): from 24 s (24 atoms, 49 k-points, 4 steps) to 5.0 min (48 atoms, 28 k-points, 5 steps) on 16 vCPUs, summing to 7.9 min.", "r²SCAN single point, 10 runs: from 18 s (6 atoms, 13×13×13 k-mesh) to 2.9 min (48 atoms, 50 k-points, cell with vacuum) on 16 vCPUs, summing to 9.6 min.", "Together these used 5.5 vCPU-hours.", "These runs were for 5 cuts of its faces together."]}}